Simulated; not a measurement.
{"series": "A molecule breaks one of a surface atom's bonds (the proton's relay: none; the surface: Si₀.₅Ge₀.₅(100)-(2×1), with one H on each dimer atom; the site: 1; the bond: to H; the atom's end groups: H; the atom's bonds to the solid: 3)", "what_changes": "the etchant", "about": "These values are gathered from the members' own records, and the series may have further members that aren't given here. A pair of members is compared in the methods that have both. The methods disagree on it if two put it in opposite orders, each by more than any stated margin, and it's otherwise too close to tell if one is within that margin. Signs are counted likewise. A percentage is null where the mean size is within the margin. Agreement between methods doesn't show that they're right.", "quantities": [{"quantity": "the barrier from the lowest earlier minimum on the surface to the saddle, in eV", "methods_and_checks": [{"for": ["HCl", "HF"], "about": "Plane-wave PAW DFT on slabs in the DFT code, with no zero-point terms. A learned potential proposed the structures, r²SCAN+rVV10 converged them, and any other method is a single point on those. Where 17 saddles from the same search were set against experiments, mostly for small molecules on silicon and metals, r²SCAN+rVV10's energy from the gas was off by 0.38 eV on average (70% of their mean size), and too low in 16. Against seven measured activation energies of eliminations from silanes, halodisilanes and germanes in the gas, r²SCAN+rVV10 with zero-point terms was off by 0.18 eV on average (8%), and missed our mark on the changes between like reactions (0.28 eV off, or about 100% of their mean size). On those molecules ωB97M-V (7%) and CCSD(T) (5%) met our marks. The highest step of one atom's removal didn't predict the measured activation energies of eight whole etches of Si and SiO₂, and missed our mark. Three of those, all by halogens or their atoms, had a stage for which no path to a stable product was found, and the other five were off by 0.8 eV on average (about 80%). RPBE has no dispersion term, so can put a state that dispersion binds, as it does a large adsorbed molecule, far too high. The methods' agreement is therefore also counted without it. A value “on a cluster” is a hybrid's on the slab, corrected to the named method on a cluster that is cut from it, and so isn't independent of that hybrid's."}, {"for": ["H₂O"], "about": "Plane-wave PAW DFT on slabs in the DFT code, with no zero-point terms. A learned potential proposed the structures, r²SCAN+rVV10 converged them, and any other method is a single point on those. Where 17 saddles from the same search were set against experiments, mostly for small molecules on silicon and metals, r²SCAN+rVV10's energy from the gas was off by 0.38 eV on average (70% of their mean size), and too low in 16. Against seven measured activation energies of eliminations from silanes, halodisilanes and germanes in the gas, r²SCAN+rVV10 with zero-point terms was off by 0.18 eV on average (8%), and missed our mark on the changes between like reactions (0.28 eV off, or about 100% of their mean size). On those molecules ωB97M-V (7%) and CCSD(T) (5%) met our marks. The highest step of one atom's removal didn't predict the measured activation energies of eight whole etches of Si and SiO₂, and missed our mark. Three of those, all by halogens or their atoms, had a stage for which no path to a stable product was found, and the other five were off by 0.8 eV on average (about 80%). RPBE has no dispersion term, so can put a state that dispersion binds, as it does a large adsorbed molecule, far too high. The methods' agreement is therefore also counted without it."}], "members": [{"member": "HCl", "note": "Its own record lists a doubt.", "r²SCAN+rVV10": 1.15, "CCSD(T) on a cluster": 1.43, "HSE06-D3(BJ)": 1.21, "rev-vdW-DF2": 1.03, "RPBE": 1.28, "ωB97M-V": 1.29}, {"member": "HF", "note": "Its own record lists a doubt. ", "r²SCAN+rVV10": 1.26, "HSE06-D3(BJ)": 1.42, "rev-vdW-DF2": 1.08, "RPBE": 1.24, "ωB97M-V on a cluster": 1.43}, {"member": "H₂O", "note": "Its own record lists a doubt.", "r²SCAN+rVV10": 1.67, "HSE06-D3(BJ)": 1.8, "rev-vdW-DF2": 1.45, "RPBE": 1.61, "ωB97M-V": 1.93}], "agreement": {"margin": 0.03, "all methods but CCSD(T) on a cluster and RPBE and ωB97M-V on a cluster": {"on_each_member's_sign": {"agree": 3, "disagree": 0}, "on_each_pair's_order": {"agree": 3, "disagree": 0}}, "all methods": {"on_each_member's_sign": {"agree": 3, "disagree": 0}, "on_each_pair's_order": {"agree": 2, "disagree": 1}}, "HSE06-D3(BJ) against r²SCAN+rVV10": {"on_each_member's_sign": {"agree": 3, "disagree": 0}, "on_each_pair's_order": {"agree": 3, "disagree": 0}, "mean_difference": 0.117, "mean_absolute_difference_as_percent_of_the_mean_size": 8.6, "mean_absolute_difference_in_changes_between_members_as_percent_of_their_mean_size": 19.2}, "rev-vdW-DF2 against r²SCAN+rVV10": {"on_each_member's_sign": {"agree": 3, "disagree": 0}, "on_each_pair's_order": {"agree": 3, "disagree": 0}, "mean_difference": -0.173, "mean_absolute_difference_as_percent_of_the_mean_size": 12.7, "mean_absolute_difference_in_changes_between_members_as_percent_of_their_mean_size": 19.2}, "ωB97M-V against r²SCAN+rVV10": {"on_each_member's_sign": {"agree": 2, "disagree": 0}, "on_each_pair's_order": {"agree": 1, "disagree": 0}, "mean_difference": 0.2, "mean_absolute_difference_as_percent_of_the_mean_size": 14.2, "mean_absolute_difference_in_changes_between_members_as_percent_of_their_mean_size": 23.1}, "RPBE against r²SCAN+rVV10": {"on_each_member's_sign": {"agree": 3, "disagree": 0}, "on_each_pair's_order": {"agree": 2, "disagree": 1}, "mean_difference": 0.0167, "mean_absolute_difference_as_percent_of_the_mean_size": 5.1, "mean_absolute_difference_in_changes_between_members_as_percent_of_their_mean_size": 36.5}}}, {"quantity": "the largest rise on the whole way from the reactants to the products, any desorption included, in eV", "methods_and_checks": [{"for": ["HCl", "HF"], "about": "Plane-wave PAW DFT on slabs in the DFT code, with no zero-point terms. A learned potential proposed the structures, r²SCAN+rVV10 converged them, and any other method is a single point on those. Where 17 saddles from the same search were set against experiments, mostly for small molecules on silicon and metals, r²SCAN+rVV10's energy from the gas was off by 0.38 eV on average (70% of their mean size), and too low in 16. Against seven measured activation energies of eliminations from silanes, halodisilanes and germanes in the gas, r²SCAN+rVV10 with zero-point terms was off by 0.18 eV on average (8%), and missed our mark on the changes between like reactions (0.28 eV off, or about 100% of their mean size). On those molecules ωB97M-V (7%) and CCSD(T) (5%) met our marks. The highest step of one atom's removal didn't predict the measured activation energies of eight whole etches of Si and SiO₂, and missed our mark. Three of those, all by halogens or their atoms, had a stage for which no path to a stable product was found, and the other five were off by 0.8 eV on average (about 80%). RPBE has no dispersion term, so can put a state that dispersion binds, as it does a large adsorbed molecule, far too high. The methods' agreement is therefore also counted without it. A value “on a cluster” is a hybrid's on the slab, corrected to the named method on a cluster that is cut from it, and so isn't independent of that hybrid's."}, {"for": ["H₂O"], "about": "Plane-wave PAW DFT on slabs in the DFT code, with no zero-point terms. A learned potential proposed the structures, r²SCAN+rVV10 converged them, and any other method is a single point on those. Where 17 saddles from the same search were set against experiments, mostly for small molecules on silicon and metals, r²SCAN+rVV10's energy from the gas was off by 0.38 eV on average (70% of their mean size), and too low in 16. Against seven measured activation energies of eliminations from silanes, halodisilanes and germanes in the gas, r²SCAN+rVV10 with zero-point terms was off by 0.18 eV on average (8%), and missed our mark on the changes between like reactions (0.28 eV off, or about 100% of their mean size). On those molecules ωB97M-V (7%) and CCSD(T) (5%) met our marks. The highest step of one atom's removal didn't predict the measured activation energies of eight whole etches of Si and SiO₂, and missed our mark. Three of those, all by halogens or their atoms, had a stage for which no path to a stable product was found, and the other five were off by 0.8 eV on average (about 80%). RPBE has no dispersion term, so can put a state that dispersion binds, as it does a large adsorbed molecule, far too high. The methods' agreement is therefore also counted without it."}], "members": [{"member": "HCl", "note": "Its own record lists a doubt.", "r²SCAN+rVV10": 1.15, "CCSD(T) on a cluster": 1.43, "HSE06-D3(BJ)": 1.21, "rev-vdW-DF2": 1.03, "RPBE": 1.42, "ωB97M-V": 1.29}, {"member": "HF", "note": "Its own record lists a doubt. ", "r²SCAN+rVV10": 1.26, "HSE06-D3(BJ)": 1.42, "rev-vdW-DF2": 1.08, "RPBE": 1.28, "ωB97M-V on a cluster": 1.43}, {"member": "H₂O", "note": "Its own record lists a doubt.", "r²SCAN+rVV10": 1.67, "HSE06-D3(BJ)": 1.8, "rev-vdW-DF2": 1.45, "RPBE": 1.7, "ωB97M-V": 1.93}], "agreement": {"margin": 0.03, "all methods but CCSD(T) on a cluster and RPBE and ωB97M-V on a cluster": {"on_each_member's_sign": {"agree": 3, "disagree": 0}, "on_each_pair's_order": {"agree": 3, "disagree": 0}}, "all methods": {"on_each_member's_sign": {"agree": 3, "disagree": 0}, "on_each_pair's_order": {"agree": 2, "disagree": 1}}, "HSE06-D3(BJ) against r²SCAN+rVV10": {"on_each_member's_sign": {"agree": 3, "disagree": 0}, "on_each_pair's_order": {"agree": 3, "disagree": 0}, "mean_difference": 0.117, "mean_absolute_difference_as_percent_of_the_mean_size": 8.6, "mean_absolute_difference_in_changes_between_members_as_percent_of_their_mean_size": 19.2}, "rev-vdW-DF2 against r²SCAN+rVV10": {"on_each_member's_sign": {"agree": 3, "disagree": 0}, "on_each_pair's_order": {"agree": 3, "disagree": 0}, "mean_difference": -0.173, "mean_absolute_difference_as_percent_of_the_mean_size": 12.7, "mean_absolute_difference_in_changes_between_members_as_percent_of_their_mean_size": 19.2}, "ωB97M-V against r²SCAN+rVV10": {"on_each_member's_sign": {"agree": 2, "disagree": 0}, "on_each_pair's_order": {"agree": 1, "disagree": 0}, "mean_difference": 0.2, "mean_absolute_difference_as_percent_of_the_mean_size": 14.2, "mean_absolute_difference_in_changes_between_members_as_percent_of_their_mean_size": 23.1}, "RPBE against r²SCAN+rVV10": {"on_each_member's_sign": {"agree": 3, "disagree": 0}, "on_each_pair's_order": {"agree": 2, "disagree": 1}, "mean_difference": 0.107, "mean_absolute_difference_as_percent_of_the_mean_size": 7.8, "mean_absolute_difference_in_changes_between_members_as_percent_of_their_mean_size": 48.1}}}, {"quantity": "the saddle's energy from the gas, in eV", "methods_and_checks": [{"for": ["HCl", "HF"], "about": "Plane-wave PAW DFT on slabs in the DFT code, with no zero-point terms. A learned potential proposed the structures, r²SCAN+rVV10 converged them, and any other method is a single point on those. Where 17 saddles from the same search were set against experiments, mostly for small molecules on silicon and metals, r²SCAN+rVV10's energy from the gas was off by 0.38 eV on average (70% of their mean size), and too low in 16. Against seven measured activation energies of eliminations from silanes, halodisilanes and germanes in the gas, r²SCAN+rVV10 with zero-point terms was off by 0.18 eV on average (8%), and missed our mark on the changes between like reactions (0.28 eV off, or about 100% of their mean size). On those molecules ωB97M-V (7%) and CCSD(T) (5%) met our marks. The highest step of one atom's removal didn't predict the measured activation energies of eight whole etches of Si and SiO₂, and missed our mark. Three of those, all by halogens or their atoms, had a stage for which no path to a stable product was found, and the other five were off by 0.8 eV on average (about 80%). RPBE has no dispersion term, so can put a state that dispersion binds, as it does a large adsorbed molecule, far too high. The methods' agreement is therefore also counted without it. A value “on a cluster” is a hybrid's on the slab, corrected to the named method on a cluster that is cut from it, and so isn't independent of that hybrid's."}, {"for": ["H₂O"], "about": "Plane-wave PAW DFT on slabs in the DFT code, with no zero-point terms. A learned potential proposed the structures, r²SCAN+rVV10 converged them, and any other method is a single point on those. Where 17 saddles from the same search were set against experiments, mostly for small molecules on silicon and metals, r²SCAN+rVV10's energy from the gas was off by 0.38 eV on average (70% of their mean size), and too low in 16. Against seven measured activation energies of eliminations from silanes, halodisilanes and germanes in the gas, r²SCAN+rVV10 with zero-point terms was off by 0.18 eV on average (8%), and missed our mark on the changes between like reactions (0.28 eV off, or about 100% of their mean size). On those molecules ωB97M-V (7%) and CCSD(T) (5%) met our marks. The highest step of one atom's removal didn't predict the measured activation energies of eight whole etches of Si and SiO₂, and missed our mark. Three of those, all by halogens or their atoms, had a stage for which no path to a stable product was found, and the other five were off by 0.8 eV on average (about 80%). RPBE has no dispersion term, so can put a state that dispersion binds, as it does a large adsorbed molecule, far too high. The methods' agreement is therefore also counted without it."}], "members": [{"member": "HCl", "note": "Its own record lists a doubt.", "r²SCAN+rVV10": 0.96, "CCSD(T) on a cluster": 1.22, "HSE06-D3(BJ)": 0.97, "rev-vdW-DF2": 0.85, "RPBE": 1.42, "ωB97M-V": 1.07}, {"member": "HF", "note": "Its own record lists a doubt. ", "r²SCAN+rVV10": 1.02, "HSE06-D3(BJ)": 1.22, "rev-vdW-DF2": 0.88, "RPBE": 1.28, "ωB97M-V on a cluster": 1.25}, {"member": "H₂O", "note": "Its own record lists a doubt.", "r²SCAN+rVV10": 1.41, "HSE06-D3(BJ)": 1.57, "rev-vdW-DF2": 1.23, "RPBE": 1.7, "ωB97M-V": 1.66}], "agreement": {"margin": 0.03, "all methods but CCSD(T) on a cluster and RPBE and ωB97M-V on a cluster": {"on_each_member's_sign": {"agree": 3, "disagree": 0}, "on_each_pair's_order": {"agree": 2, "disagree": 0, "too_close_to_tell": 1}}, "all methods": {"on_each_member's_sign": {"agree": 3, "disagree": 0}, "on_each_pair's_order": {"agree": 2, "disagree": 1}}, "HSE06-D3(BJ) against r²SCAN+rVV10": {"on_each_member's_sign": {"agree": 3, "disagree": 0}, "on_each_pair's_order": {"agree": 3, "disagree": 0}, "mean_difference": 0.123, "mean_absolute_difference_as_percent_of_the_mean_size": 10.9, "mean_absolute_difference_in_changes_between_members_as_percent_of_their_mean_size": 42.2}, "rev-vdW-DF2 against r²SCAN+rVV10": {"on_each_member's_sign": {"agree": 3, "disagree": 0}, "on_each_pair's_order": {"agree": 2, "disagree": 0, "too_close_to_tell": 1}, "mean_difference": -0.143, "mean_absolute_difference_as_percent_of_the_mean_size": 12.7, "mean_absolute_difference_in_changes_between_members_as_percent_of_their_mean_size": 15.6}, "ωB97M-V against r²SCAN+rVV10": {"on_each_member's_sign": {"agree": 2, "disagree": 0}, "on_each_pair's_order": {"agree": 1, "disagree": 0}, "mean_difference": 0.18, "mean_absolute_difference_as_percent_of_the_mean_size": 15.2, "mean_absolute_difference_in_changes_between_members_as_percent_of_their_mean_size": 31.1}, "RPBE against r²SCAN+rVV10": {"on_each_member's_sign": {"agree": 3, "disagree": 0}, "on_each_pair's_order": {"agree": 2, "disagree": 1}, "mean_difference": 0.337, "mean_absolute_difference_as_percent_of_the_mean_size": 29.8, "mean_absolute_difference_in_changes_between_members_as_percent_of_their_mean_size": 44.4}}}, {"quantity": "the adsorption energy, in eV", "methods_and_checks": [{"for": ["HCl", "HF"], "about": "Plane-wave PAW DFT on slabs in the DFT code, with no zero-point terms. A learned potential proposed the structures, r²SCAN+rVV10 converged them, and any other method is a single point on those. Where 17 saddles from the same search were set against experiments, mostly for small molecules on silicon and metals, r²SCAN+rVV10's energy from the gas was off by 0.38 eV on average (70% of their mean size), and too low in 16. Against seven measured activation energies of eliminations from silanes, halodisilanes and germanes in the gas, r²SCAN+rVV10 with zero-point terms was off by 0.18 eV on average (8%), and missed our mark on the changes between like reactions (0.28 eV off, or about 100% of their mean size). On those molecules ωB97M-V (7%) and CCSD(T) (5%) met our marks. The highest step of one atom's removal didn't predict the measured activation energies of eight whole etches of Si and SiO₂, and missed our mark. Three of those, all by halogens or their atoms, had a stage for which no path to a stable product was found, and the other five were off by 0.8 eV on average (about 80%). RPBE has no dispersion term, so can put a state that dispersion binds, as it does a large adsorbed molecule, far too high. The methods' agreement is therefore also counted without it. A value “on a cluster” is a hybrid's on the slab, corrected to the named method on a cluster that is cut from it, and so isn't independent of that hybrid's."}, {"for": ["H₂O"], "about": "Plane-wave PAW DFT on slabs in the DFT code, with no zero-point terms. A learned potential proposed the structures, r²SCAN+rVV10 converged them, and any other method is a single point on those. Where 17 saddles from the same search were set against experiments, mostly for small molecules on silicon and metals, r²SCAN+rVV10's energy from the gas was off by 0.38 eV on average (70% of their mean size), and too low in 16. Against seven measured activation energies of eliminations from silanes, halodisilanes and germanes in the gas, r²SCAN+rVV10 with zero-point terms was off by 0.18 eV on average (8%), and missed our mark on the changes between like reactions (0.28 eV off, or about 100% of their mean size). On those molecules ωB97M-V (7%) and CCSD(T) (5%) met our marks. The highest step of one atom's removal didn't predict the measured activation energies of eight whole etches of Si and SiO₂, and missed our mark. Three of those, all by halogens or their atoms, had a stage for which no path to a stable product was found, and the other five were off by 0.8 eV on average (about 80%). RPBE has no dispersion term, so can put a state that dispersion binds, as it does a large adsorbed molecule, far too high. The methods' agreement is therefore also counted without it."}], "members": [{"member": "HCl", "note": "Its own record lists a doubt.", "r²SCAN+rVV10": -0.2, "CCSD(T) on a cluster": -0.21, "HSE06-D3(BJ)": -0.25, "rev-vdW-DF2": -0.18, "RPBE": 0.14, "ωB97M-V": -0.21}, {"member": "HF", "note": "Its own record lists a doubt.", "r²SCAN+rVV10": -0.24, "HSE06-D3(BJ)": -0.19, "rev-vdW-DF2": -0.19, "RPBE": 0.03, "ωB97M-V on a cluster": -0.19}, {"member": "H₂O", "note": "Its own record lists a doubt.", "r²SCAN+rVV10": -0.26, "HSE06-D3(BJ)": -0.24, "rev-vdW-DF2": -0.22, "RPBE": 0.09, "ωB97M-V": -0.27}], "agreement": {"margin": 0.03, "all methods but CCSD(T) on a cluster and RPBE and ωB97M-V on a cluster": {"on_each_member's_sign": {"agree": 3, "disagree": 0}, "on_each_pair's_order": {"agree": 0, "disagree": 1, "too_close_to_tell": 2}}, "all methods": {"on_each_member's_sign": {"agree": 0, "disagree": 2, "too_close_to_tell": 1}, "on_each_pair's_order": {"agree": 0, "disagree": 2, "too_close_to_tell": 1}}, "HSE06-D3(BJ) against r²SCAN+rVV10": {"on_each_member's_sign": {"agree": 3, "disagree": 0}, "on_each_pair's_order": {"agree": 0, "disagree": 1, "too_close_to_tell": 2}, "mean_difference": 0.00667, "mean_absolute_difference_as_percent_of_the_mean_size": 17.1, "mean_absolute_difference_in_changes_between_members_as_percent_of_their_mean_size": 166.7}, "rev-vdW-DF2 against r²SCAN+rVV10": {"on_each_member's_sign": {"agree": 3, "disagree": 0}, "on_each_pair's_order": {"agree": 1, "disagree": 0, "too_close_to_tell": 2}, "mean_difference": 0.0367, "mean_absolute_difference_as_percent_of_the_mean_size": 15.7, "mean_absolute_difference_in_changes_between_members_as_percent_of_their_mean_size": 50.0}, "ωB97M-V against r²SCAN+rVV10": {"on_each_member's_sign": {"agree": 2, "disagree": 0}, "on_each_pair's_order": {"agree": 1, "disagree": 0}, "mean_difference": -0.01, "mean_absolute_difference_as_percent_of_the_mean_size": 4.3, "mean_absolute_difference_in_changes_between_members_as_percent_of_their_mean_size": 0.0}, "RPBE against r²SCAN+rVV10": {"on_each_member's_sign": {"agree": 0, "disagree": 2, "too_close_to_tell": 1}, "on_each_pair's_order": {"agree": 2, "disagree": 0, "too_close_to_tell": 1}, "mean_difference": 0.32, "mean_absolute_difference_as_percent_of_the_mean_size": 137.1, "mean_absolute_difference_in_changes_between_members_as_percent_of_their_mean_size": 133.3}}}, {"quantity": "the reaction energy, in eV", "methods_and_checks": [{"for": ["HCl", "HF"], "about": "Plane-wave PAW DFT on slabs in the DFT code, with no zero-point terms. A learned potential proposed the structures, r²SCAN+rVV10 converged them, and any other method is a single point on those. Where 17 saddles from the same search were set against experiments, mostly for small molecules on silicon and metals, r²SCAN+rVV10's energy from the gas was off by 0.38 eV on average (70% of their mean size), and too low in 16. Against seven measured activation energies of eliminations from silanes, halodisilanes and germanes in the gas, r²SCAN+rVV10 with zero-point terms was off by 0.18 eV on average (8%), and missed our mark on the changes between like reactions (0.28 eV off, or about 100% of their mean size). On those molecules ωB97M-V (7%) and CCSD(T) (5%) met our marks. The highest step of one atom's removal didn't predict the measured activation energies of eight whole etches of Si and SiO₂, and missed our mark. Three of those, all by halogens or their atoms, had a stage for which no path to a stable product was found, and the other five were off by 0.8 eV on average (about 80%). RPBE has no dispersion term, so can put a state that dispersion binds, as it does a large adsorbed molecule, far too high. The methods' agreement is therefore also counted without it. A value “on a cluster” is a hybrid's on the slab, corrected to the named method on a cluster that is cut from it, and so isn't independent of that hybrid's."}, {"for": ["H₂O"], "about": "Plane-wave PAW DFT on slabs in the DFT code, with no zero-point terms. A learned potential proposed the structures, r²SCAN+rVV10 converged them, and any other method is a single point on those. Where 17 saddles from the same search were set against experiments, mostly for small molecules on silicon and metals, r²SCAN+rVV10's energy from the gas was off by 0.38 eV on average (70% of their mean size), and too low in 16. Against seven measured activation energies of eliminations from silanes, halodisilanes and germanes in the gas, r²SCAN+rVV10 with zero-point terms was off by 0.18 eV on average (8%), and missed our mark on the changes between like reactions (0.28 eV off, or about 100% of their mean size). On those molecules ωB97M-V (7%) and CCSD(T) (5%) met our marks. The highest step of one atom's removal didn't predict the measured activation energies of eight whole etches of Si and SiO₂, and missed our mark. Three of those, all by halogens or their atoms, had a stage for which no path to a stable product was found, and the other five were off by 0.8 eV on average (about 80%). RPBE has no dispersion term, so can put a state that dispersion binds, as it does a large adsorbed molecule, far too high. The methods' agreement is therefore also counted without it."}], "members": [{"member": "HCl", "note": "Its own record lists a doubt.", "r²SCAN+rVV10": -0.7, "CCSD(T) on a cluster": -0.59, "HSE06-D3(BJ)": -0.67, "rev-vdW-DF2": -0.73, "RPBE": -0.56, "ωB97M-V": -0.62}, {"member": "HF", "note": "Its own record lists a doubt.", "r²SCAN+rVV10": -0.38, "HSE06-D3(BJ)": -0.21, "rev-vdW-DF2": -0.4, "RPBE": -0.32, "ωB97M-V on a cluster": -0.29}, {"member": "H₂O", "note": "Its own record lists a doubt.", "r²SCAN+rVV10": 0.0, "HSE06-D3(BJ)": 0.13, "rev-vdW-DF2": -0.03, "RPBE": 0.11, "ωB97M-V": 0.1}], "agreement": {"margin": 0.03, "all methods but CCSD(T) on a cluster and RPBE and ωB97M-V on a cluster": {"on_each_member's_sign": {"agree": 2, "disagree": 0, "too_close_to_tell": 1}, "on_each_pair's_order": {"agree": 3, "disagree": 0}}, "all methods": {"on_each_member's_sign": {"agree": 2, "disagree": 0, "too_close_to_tell": 1}, "on_each_pair's_order": {"agree": 3, "disagree": 0}}, "HSE06-D3(BJ) against r²SCAN+rVV10": {"on_each_member's_sign": {"agree": 2, "disagree": 0, "too_close_to_tell": 1}, "on_each_pair's_order": {"agree": 3, "disagree": 0}, "mean_difference": 0.11, "mean_absolute_difference_as_percent_of_the_mean_size": 30.6, "mean_absolute_difference_in_changes_between_members_as_percent_of_their_mean_size": 20.0}, "rev-vdW-DF2 against r²SCAN+rVV10": {"on_each_member's_sign": {"agree": 2, "disagree": 0, "too_close_to_tell": 1}, "on_each_pair's_order": {"agree": 3, "disagree": 0}, "mean_difference": -0.0267, "mean_absolute_difference_as_percent_of_the_mean_size": 7.4, "mean_absolute_difference_in_changes_between_members_as_percent_of_their_mean_size": 1.4}, "ωB97M-V against r²SCAN+rVV10": {"on_each_member's_sign": {"agree": 1, "disagree": 0, "too_close_to_tell": 1}, "on_each_pair's_order": {"agree": 1, "disagree": 0}, "mean_difference": 0.09, "mean_absolute_difference_as_percent_of_the_mean_size": 25.7, "mean_absolute_difference_in_changes_between_members_as_percent_of_their_mean_size": 2.9}, "RPBE against r²SCAN+rVV10": {"on_each_member's_sign": {"agree": 2, "disagree": 0, "too_close_to_tell": 1}, "on_each_pair's_order": {"agree": 3, "disagree": 0}, "mean_difference": 0.103, "mean_absolute_difference_as_percent_of_the_mean_size": 28.7, "mean_absolute_difference_in_changes_between_members_as_percent_of_their_mean_size": 11.4}}}]}